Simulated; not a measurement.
{"material": "amorphous SiO₂/largely crystalline HfO₂ with an oxide layer of 75% Zr and 25% Nd", "family": "dipole layers between amorphous silica and largely crystalline hafnia", "design": {"dopant": "Zr", "codopant": "Nd", "share": 25}, "added_cations_1e14_per_cm2": {"Nd": 1.81, "Zr": 5.44}, "method": "Learned potentials made this structure. NEP89 quenched the two films, and PET-MAD relaxed them, and then, with every mass set to 25 u, melted the middle of the stack at 5000 K, held it at 3200 K for 4.5 ps, cooled it to 1400 K in 9 ps and then to 100 K, and relaxed it. r²SCAN in our DFT code at 500 eV (PAW, Γ point, dipole correction) then relaxed it for up to 12 steps, towards 0.12 eV/Å. Atoms tagged 0 stayed where the potentials put them, and those tagged 2 moved as one body. The undoped stacks' and crystalline oxides' values were calculated beforehand in our DFT code, with the same PAW files. A threshold shift is the vacuum step of a blank, which is the same stack with a layer of HfO₂, less this stack's. The learned potential is poor for open 4f shells, so it melted La in place of Nd, and only the DFT relaxation tells the two apart. There Nd is trivalent, with its 4f electrons held in the core, so their levels are left out of the gap.", "check_against_measurements": "This method missed its check: for six elements, differences between mean shifts were 0.32 V off, where 0.25 was allowed and predicting no change gives 0.44. That supports a large change's direction, and not its size. The other quantities are unchecked. No measured shift was compared for Nd. No measured shift was compared for Zr.", "limits": "There is no silicon channel, gate metal or fixed charge, and the layer was put at the interface by hand. The potentials have no explicit long-range electrostatics. PET-MAD's energies favour large dipoles more than r²SCAN's do, so it probably exaggerates differences between layers. The slab's free faces can set its gap. The melt's height is fixed by an assumed volume for each oxide, which the added thickness mostly repeats.", "note": "This is one small glass. Its step scatters from glass to glass by 0.6 to 1.2 V, depending on the layer, so only the mean of many is a prediction. A state's shares are as our DFT code divides it among the atoms, and another division would give other shares.", "caution": "Some of these results are doubtful; see the notes after them.", "zero_of_the_shifts": "The blank only adds HfO₂ to HfO₂, which should shift nothing, yet its vacuum step lies 0.26 ± 0.05 V from that of the stack with no layer, for an unknown cause. So the zero of these shifts is unsure by about that much, and those from the blank were mostly more negative than the measured ones. This layer's mean shift is negative from the blank and positive from the stack with no layer, so the calculation doesn't show which way it moves a threshold.", "threshold_shift_of_all_cells_V": {"mean": -0.208, "standard_error": 0.073, "cells": 128, "mean_from_the_stack_with_no_layer": 0.056}, "r2SCAN": {"vacuum_step_hafnia_less_silica_eV": -1.679, "slab_gap_eV": 4.086, "highest_filled_state_shares": {"Si": 0.03, "O": 0.95, "Hf": 0.0, "Nd": 0.01, "Zr": 0.0}, "lowest_empty_state_shares": {"Si": 0.0, "O": 0.37, "Hf": 0.19, "Nd": 0.0, "Zr": 0.44}, "threshold_shift_V": 0.139, "largest_force_left_eV_per_angstrom": 0.113, "dopants": {"Nd": {"effective_coordination_number": 4.59, "oxygen_bond_angstrom": 2.356, "share_of_its_oxygens_on_Si": 0.7, "share_of_its_oxygens_on_Hf": 0.2}, "Zr": {"effective_coordination_number": 5.52, "oxygen_bond_angstrom": 2.09, "share_of_its_oxygens_on_Si": 0.21, "share_of_its_oxygens_on_Hf": 0.68}}, "Si_O_Si_bridges": 42, "oxygens_on_one_Si": 12, "O_O_bonds": 0}, "structure_from_the_learned_potentials": {"cell_angstrom": [10.5, 10.5, 30.0], "elements": "Si O Si O O O O Si Si Si O Si Si O O O O O Si O O O Si Si O O Si O O Si Si O Si O O O O O Si O O Si O O O O O Si Si O O O O Si Si O O O O O O Si Si O O O O Si O Si O O O Hf Hf O Hf Hf O Hf Hf O O O O O O O O O Hf Hf Hf O O O O O O O Hf Hf Hf Hf O O O O Hf O O O Hf O O Hf O O O O O Hf O O O O O Hf O O O O Hf O Hf Hf Hf Hf O O O O O Hf O Nd Zr O O O O Nd O O O O O O Zr O Zr O O Zr O Zr Zr", "tags": "11111001000011011001110101010110000100111000010100101100000111001011101122211121121121111122211112121112121211111212221211212212111211111211122111111111111111111111111", "positions_angstrom": [[6.344, 6.946, 9.855], [7.5, 7.394, 13.736], [1.181, 3.801, 10.96], [3.319, 0.943, 12.479], [7.162, 0.345, 10.038], [4.228, 0.771, 6.319], [3.615, 0.023, 8.674], [10.134, 6.251, 10.455], [8.544, 1.323, 6.435], [1.654, 8.799, 6.94], [7.317, 7.693, 6.417], [6.32, 3.353, 6.472], [7.906, 5.777, 14.031], [7.066, 3.378, 10.48], [10.498, 6.438, 8.861], [6.409, 5.905, 11.097], [8.857, 5.255, 10.436], [3.289, 8.769, 6.77], [4.272, 9.977, 7.289], [6.936, 8.307, 10.409], [0.589, 0.555, 12.584], [4.98, 7.122, 14.367], [1.027, 1.058, 6.151], [5.768, 3.049, 9.523], [3.034, 5.487, 8.336], [4.844, 1.964, 10.333], [7.544, 6.204, 7.059], [9.928, 7.561, 11.366], [8.376, 9.32, 8.3], [4.824, 1.081, 11.688], [7.551, 4.75, 11.203], [3.107, 3.1, 7.446], [0.102, 6.146, 7.281], [7.594, 2.522, 5.887], [7.888, 10.376, 6.02], [8.737, 1.539, 12.759], [9.104, 5.886, 6.752], [1.35, 9.315, 8.481], [2.013, 0.004, 11.95], [9.652, 0.373, 10.39], [0.759, 5.352, 11.248], [2.081, 4.222, 7.981], [1.308, 1.248, 7.756], [0.946, 4.78, 6.973], [2.177, 1.953, 5.372], [10.416, 2.806, 11.209], [8.712, 1.345, 8.08], [6.741, 9.713, 11.133], [7.343, 9.203, 7.02], [6.665, 4.953, 6.479], [7.821, 4.717, 12.804], [1.139, 9.95, 5.892], [5.16, 10.012, 11.397], [3.986, 5.694, 9.604], [8.544, 0.18, 9.204], [5.803, 9.532, 7.411], [6.145, 2.661, 7.95], [0.892, 7.412, 6.631], [7.179, 6.339, 8.638], [3.621, 8.587, 16.142], [1.503, 3.649, 9.382], [9.903, 1.375, 11.699], [2.012, 0.276, 8.868], [4.918, 3.121, 5.634], [3.366, 5.839, 11.057], [10.025, 1.533, 5.79], [1.872, 0.548, 10.429], [6.25, 8.138, 14.569], [4.948, 4.408, 9.451], [3.613, 2.255, 6.145], [4.822, 7.082, 9.358], [7.641, 9.756, 12.467], [1.965, 9.65, 22.779], [8.971, 7.979, 23.909], [0.232, 5.542, 22.3], [1.906, 5.158, 19.514], [9.036, 2.613, 21.721], [5.886, 3.583, 15.599], [8.981, 4.552, 22.806], [3.722, 4.771, 18.614], [5.458, 7.694, 20.066], [7.222, 6.734, 24.037], [1.855, 6.523, 14.971], [7.628, 1.014, 21.346], [5.47, 1.586, 23.483], [8.786, 5.885, 18.671], [7.216, 8.71, 20.604], [5.301, 3.888, 19.522], [8.906, 3.283, 19.148], [5.603, 1.501, 15.599], [3.712, 0.251, 23.316], [7.214, 0.25, 23.327], [5.469, 7.987, 23.902], [1.398, 8.558, 18.585], [3.61, 3.599, 21.287], [2.142, 1.491, 19.473], [2.696, 1.205, 15.306], [3.724, 9.173, 24.619], [3.586, 8.752, 20.33], [8.972, 1.582, 23.499], [1.929, 1.674, 17.465], [2.792, 2.738, 13.807], [3.839, 0.155, 19.628], [3.732, 5.545, 22.299], [10.463, 1.096, 17.111], [1.971, 1.586, 23.481], [7.145, 6.195, 20.445], [1.96, 7.08, 22.102], [7.179, 4.535, 19.142], [3.614, 1.093, 21.492], [7.924, 0.751, 17.843], [5.544, 1.253, 19.919], [1.893, 2.551, 21.642], [5.482, 4.559, 22.796], [1.281, 3.633, 14.605], [0.211, 0.248, 23.326], [5.462, 7.079, 22.096], [3.722, 6.732, 24.04], [0.649, 6.145, 17.284], [0.217, 9.168, 24.627], [0.264, 8.845, 15.829], [7.148, 10.463, 19.55], [7.211, 9.172, 24.628], [10.174, 3.856, 16.933], [1.981, 4.556, 22.798], [0.222, 6.728, 24.046], [7.252, 3.643, 21.147], [7.237, 5.543, 22.299], [0.205, 3.786, 21.031], [5.517, 9.448, 18.883], [8.474, 10.079, 15.13], [5.471, 9.652, 22.767], [0.457, 5.154, 15.484], [0.132, 6.576, 20.341], [8.672, 2.498, 17.098], [8.783, 7.453, 19.989], [5.365, 2.696, 21.478], [1.968, 7.982, 23.908], [3.581, 0.47, 17.615], [4.67, 4.831, 16.735], [0.162, 1.305, 21.551], [8.975, 7.076, 22.101], [8.965, 9.646, 22.782], [2.14, 7.258, 19.921], [6.55, 8.041, 16.165], [9.682, 8.708, 13.284], [1.762, 7.818, 16.742], [8.872, 8.986, 18.681], [5.748, 9.68, 14.328], [3.274, 6.752, 17.956], [4.35, 3.744, 14.276], [3.1, 6.87, 12.938], [2.153, 8.996, 12.424], [5.86, 6.492, 18.428], [9.469, 5.983, 14.435], [2.47, 3.502, 17.596], [6.983, 3.595, 17.391], [6.929, 5.253, 15.173], [0.018, 4.792, 18.799], [2.341, 3.394, 11.986], [9.394, 9.856, 16.895], [5.811, 1.652, 12.8], [3.952, 6.176, 20.358], [7.278, 0.898, 14.02], [7.876, 2.52, 15.236], [4.268, 0.042, 15.724], [4.949, 6.878, 16.632]]}, "structure_after_r2SCAN": {"cell_angstrom": [10.5, 10.5, 30.0], "elements": "Si O Si O O O O Si Si Si O Si Si O O O O O Si O O O Si Si O O Si O O Si Si O Si O O O O O Si O O Si O O O O O Si Si O O O O Si Si O O O O O O Si Si O O O O Si O Si O O O Hf Hf O Hf Hf O Hf Hf O O O O O O O O O Hf Hf Hf O O O O O O O Hf Hf Hf Hf O O O O Hf O O O Hf O O Hf O O O O O Hf O O O O O Hf O O O O Hf O Hf Hf Hf Hf O O O O O Hf O Nd Zr O O O O Nd O O O O O O Zr O Zr O O Zr O Zr Zr", "tags": "11111001000011011001110101010110000100111000010100101100000111001011101122211121121121111122211112121112121211111212221211212212111211111211122111111111111111111111111", "positions_angstrom": [[6.321, 6.939, 9.836], [7.316, 7.364, 13.592], [1.094, 3.761, 10.902], [3.263, 0.871, 12.455], [7.137, 0.37, 9.993], [4.228, 0.771, 6.319], [3.615, 0.023, 8.674], [10.096, 6.22, 10.438], [8.544, 1.323, 6.435], [1.654, 8.799, 6.94], [7.317, 7.693, 6.417], [6.32, 3.353, 6.472], [7.722, 5.76, 13.939], [7.032, 3.336, 10.462], [10.498, 6.438, 8.861], [6.428, 5.905, 11.072], [8.848, 5.188, 10.381], [3.289, 8.769, 6.77], [4.272, 9.977, 7.289], [6.897, 8.319, 10.35], [0.552, 0.568, 12.584], [4.766, 7.071, 14.126], [1.027, 1.058, 6.151], [5.736, 3.044, 9.501], [3.034, 5.487, 8.336], [4.754, 1.988, 10.281], [7.544, 6.204, 7.059], [9.862, 7.5, 11.374], [8.376, 9.32, 8.3], [4.736, 1.084, 11.619], [7.532, 4.713, 11.15], [3.107, 3.1, 7.446], [0.102, 6.146, 7.281], [7.594, 2.522, 5.887], [7.888, 10.376, 6.02], [8.675, 1.484, 12.748], [9.104, 5.886, 6.752], [1.35, 9.315, 8.481], [1.936, -0.024, 11.92], [9.629, 0.328, 10.407], [0.724, 5.319, 11.245], [2.081, 4.222, 7.981], [1.308, 1.248, 7.756], [0.946, 4.78, 6.973], [2.177, 1.953, 5.372], [10.313, 2.792, 11.169], [8.712, 1.345, 8.08], [6.672, 9.725, 11.047], [7.343, 9.203, 7.02], [6.665, 4.953, 6.479], [7.772, 4.658, 12.754], [1.139, 9.95, 5.892], [5.096, 10.031, 11.29], [3.981, 5.684, 9.603], [8.544, 0.18, 9.204], [5.803, 9.532, 7.411], [6.145, 2.661, 7.95], [0.892, 7.412, 6.631], [7.179, 6.339, 8.638], [3.382, 8.503, 15.905], [1.428, 3.636, 9.334], [9.847, 1.356, 11.697], [2.012, 0.276, 8.868], [4.918, 3.121, 5.634], [3.348, 5.755, 11.044], [10.025, 1.533, 5.79], [1.828, 0.553, 10.417], [6.023, 8.09, 14.375], [4.974, 4.432, 9.41], [3.613, 2.255, 6.145], [4.794, 7.083, 9.368], [7.542, 9.738, 12.403], [1.676, 9.548, 22.532], [8.682, 7.877, 23.662], [-0.057, 5.44, 22.054], [1.643, 5.07, 19.3], [8.751, 2.505, 21.458], [5.686, 3.504, 15.406], [8.692, 4.451, 22.56], [3.46, 4.686, 18.388], [5.167, 7.593, 19.82], [6.933, 6.632, 23.79], [1.656, 6.397, 14.796], [7.36, 0.901, 21.094], [5.18, 1.485, 23.236], [8.505, 5.774, 18.441], [6.919, 8.6, 20.378], [5.024, 3.792, 19.3], [8.636, 3.172, 18.961], [5.391, 1.423, 15.477], [3.423, 0.149, 23.069], [6.924, 0.149, 23.081], [5.18, 7.885, 23.656], [1.109, 8.488, 18.323], [3.32, 3.498, 21.047], [1.876, 1.422, 19.259], [2.469, 1.115, 15.167], [3.435, 9.071, 24.372], [3.29, 8.648, 20.097], [8.683, 1.481, 23.252], [1.692, 1.593, 17.232], [2.592, 2.658, 13.7], [3.567, 0.049, 19.407], [3.443, 5.444, 22.052], [10.24, 1.007, 16.936], [1.682, 1.485, 23.234], [6.855, 6.096, 20.21], [1.671, 6.978, 21.856], [6.904, 4.427, 18.926], [3.332, 0.992, 21.257], [7.713, 0.642, 17.663], [5.267, 1.146, 19.694], [1.61, 2.427, 21.368], [5.193, 4.458, 22.549], [1.033, 3.518, 14.436], [-0.078, 0.147, 23.079], [5.173, 6.977, 21.85], [3.432, 6.63, 23.793], [0.427, 6.053, 17.097], [-0.072, 9.067, 24.381], [0.029, 8.741, 15.573], [6.869, 10.343, 19.322], [6.922, 9.07, 24.381], [9.949, 3.747, 16.756], [1.692, 4.455, 22.551], [-0.067, 6.626, 23.799], [6.963, 3.536, 20.921], [6.948, 5.441, 22.052], [-0.074, 3.684, 20.778], [5.231, 9.349, 18.647], [8.253, 9.983, 15.045], [5.182, 9.55, 22.52], [0.238, 5.046, 15.322], [-0.153, 6.481, 20.095], [8.443, 2.39, 16.941], [8.489, 7.339, 19.755], [5.068, 2.598, 21.234], [1.679, 7.88, 23.661], [3.317, 0.366, 17.422], [4.435, 4.735, 16.535], [-0.127, 1.188, 21.301], [8.685, 6.974, 21.854], [8.676, 9.544, 22.535], [1.852, 7.166, 19.659], [6.282, 7.972, 15.976], [9.469, 8.642, 13.268], [1.538, 7.729, 16.499], [8.606, 8.885, 18.499], [5.547, 9.633, 14.145], [3.023, 6.672, 17.724], [4.133, 3.682, 14.137], [2.845, 6.853, 12.831], [2.041, 8.956, 12.353], [5.598, 6.402, 18.199], [9.261, 6.019, 14.399], [2.231, 3.418, 17.36], [6.731, 3.472, 17.205], [6.688, 5.232, 15.034], [-0.247, 4.704, 18.597], [2.267, 3.279, 11.868], [9.218, 9.754, 16.764], [5.729, 1.666, 12.718], [3.675, 6.08, 20.116], [7.141, 0.838, 13.913], [7.672, 2.482, 15.084], [4.068, -0.04, 15.551], [4.709, 6.767, 16.392]]}, "notes_on_the_results": {"known_limit": "Where our DFT code holds a lanthanide's 4f shell in the core, it uses pslibrary's PAW files with an added f projector. That projector was set by agreement with VASP, so a repeat in VASP isn't wholly independent. "}, "run_times": ["melt and quench of 2 cells with the learned potential PET-MAD, 64 runs (167 atoms): 2,151 to 5,577 s each on 4 vCPUs (AMD EPYC, Intel Xeon).", "r²SCAN relaxation in our DFT code, 128 runs (167 atoms): 138 to 775 s each on 16 vCPUs (AMD EPYC, Intel Xeon).", "HSE06 single point in our DFT code, 4 runs (167 atoms): 468 to 963 s each on 16 vCPUs (AMD EPYC, Intel Xeon)."]}